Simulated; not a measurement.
{"formula": "C18H16O2", "space_group": "P2_1/c", "property": "band gap", "method": {"name": "HSE06, without phonons or spin–orbit coupling, but for the values that name the coupling", "program": "dft", "known_error": ""}, "notes": ["HSE06's band edges were sought on its k-mesh, at points where the ground state's bands lie at or near their edges, and where its own levels pointed to a narrower gap. So a place that symmetry doesn't fix is usually taken from those bands, and is only rough.", "Coordinates of k are in the reciprocal axes of the conventional cell."], "structure": {"cell": {"a": 6.023, "b": 12.646, "c": 8.518, "beta": 105.67}, "sites": [["C", "4e", 0.0551, 0.0201, 0.2588], ["C", "4e", 0.112, 0.6563, 0.5071], ["C", "4e", 0.1202, 0.1582, 0.0799], ["C", "4e", 0.15, 0.5685, 0.8769], ["C", "4e", 0.1803, 0.5264, 0.3175], ["C", "4e", 0.1973, 0.7148, 0.6667], ["C", "4e", 0.2026, 0.0914, 0.2125], ["C", "4e", 0.2632, 0.5943, 0.448], ["C", "4e", 0.3044, 0.6399, 0.8074], ["H", "4e", 0.0073, 0.6144, 0.8988], ["H", "4e", 0.054, 0.7575, 0.6931], ["H", "4e", 0.2388, 0.21, 0.0409], ["H", "4e", 0.257, 0.5373, 0.9922], ["H", "4e", 0.2969, 0.0263, 0.7782], ["H", "4e", 0.3323, 0.7287, 0.1613], ["H", "4e", 0.3854, 0.0905, 0.2752], ["H", "4e", 0.4461, 0.5954, 0.5098], ["O", "4e", 0.487, 0.1351, 0.6383]], "relaxed_in": "r²SCAN+rVV10", "starting_structure": "a measured one from the Crystallography Open Database"}, "values": {"band_gap_eV": 3.56, "gap_type": "indirect, but nearly direct", "valence_top_at": "zone-boundary point k = (0.5, 0, 0)", "conduction_bottom_at": "near k = (0.32, 0, −0.11)", "least_direct_gap_eV": 3.58, "least_direct_gap_at": "zone-boundary point k = (0.5, 0, 0)", "band_gap_with_spin_orbit_eV": 3.57}, "ground_state": {"method": "r²SCAN+rVV10", "program": "dft", "energy_above_hull_meV_per_atom": 176, "band_gap_eV": 2.69, "magnetic_order": "none"}, "notes_on_the_results": {"notes": ["At their nearest, the two edges' k-points lie 0.24 Å⁻¹ apart.", "The gap with spin–orbit coupling is HSE06's, plus the 0.01 eV that the coupling adds to the gap in r²SCAN on this structure."]}, "run_times": {"this_property": ["HSE06 single point with band energies (72 atoms, 18 k-points, bands at 7 k-points): 58 s on 32 vCPUs (Intel Xeon).", "r²SCAN single point, 2 runs (72 atoms): 7 s (20 k-points) and 21 s (72 k-points) on 16 vCPUs.", "r²SCAN single point with band energies, 3 runs (72 atoms, 20 k-points): from 10 s (bands at 10 k-points) to 18 s (bands at 22 k-points) on 16 vCPUs, summing to 43 s.", "r²SCAN+SOC single point with band energies (72 atoms, 20 k-points, with a search for the band edges over many further k-points): 26 s on 16 vCPUs (Intel Xeon).", "Together these used 57 vCPU-minutes.", "Of these, the runs added for a study of the band edges with spin–orbit coupling (methods run: r²SCAN, r²SCAN+SOC) used 26 vCPU-minutes.", "A calculation may also rest on runs that weren't added for it."]}}